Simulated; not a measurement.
{"material": "amorphous SiO₂/largely crystalline HfO₂ with an oxide layer of 50% Lu and 50% Sr", "family": "dipole layers between amorphous silica and largely crystalline hafnia", "design": {"dopant": "Sr", "codopant": "Lu", "share": 50}, "added_cations_1e14_per_cm2": {"Lu": 3.63, "Sr": 3.63}, "method": "Learned potentials made this structure. NEP89 quenched the two films, and PET-MAD relaxed them, and then, with every mass set to 25 u, melted the middle of the stack at 5000 K, held it at 3200 K for 4.5 ps, cooled it to 1400 K in 9 ps and then to 100 K, and relaxed it. r²SCAN at 500 eV (PAW, Γ point, dipole correction) then relaxed it for up to 12 steps, towards 0.12 eV/Å. Atoms tagged 0 stayed where the potentials put them, and those tagged 2 moved as one body. The undoped stacks' and crystalline oxides' values were calculated beforehand in the DFT code, with the same PAW files. A threshold shift is the vacuum step of a blank, which is the same stack with a layer of HfO₂, less this stack's.", "check_against_measurements": "This method missed its check: for six elements, differences between mean shifts were 0.32 V off, where 0.25 was allowed and predicting no change gives 0.44. That supports a large change's direction, and not its size. The other quantities are unchecked. No measured shift was compared for Lu. Measured with Sr alone, in other stacks: the most negative of five caps of unknown dose (Kirsch et al., Applied Physics Letters, 2008), whose shifts were 0.25 to 0.6 V in size (Sivasubramani et al., VLSI Symposium 2007).", "limits": "There is no silicon channel, gate metal or fixed charge, and the layer was put at the interface by hand. The potentials have no explicit long-range electrostatics. PET-MAD's energies favour large dipoles more than r²SCAN's do, so it probably exaggerates differences between layers. The slab's free faces can set its gap. The melt's height is fixed by an assumed volume for each oxide, which the added thickness mostly repeats.", "note": "This is one small glass. Its step scatters from glass to glass by 0.6 to 1.2 V, depending on the layer, so only the mean of many is a prediction. A state's shares are as the DFT code divides it among the atoms, and another division would give other shares.", "zero_of_the_shifts": "The blank only adds HfO₂ to HfO₂, which should shift nothing, yet its vacuum step lies 0.26 ± 0.05 V from that of the stack with no layer, for an unknown cause. So the zero of these shifts is unsure by about that much, and those from the blank were mostly more negative than the measured ones.", "threshold_shift_of_all_cells_V": {"mean": -0.801, "standard_error": 0.08, "cells": 128, "mean_from_the_stack_with_no_layer": -0.537}, "r2SCAN": {"vacuum_step_hafnia_less_silica_eV": -1.703, "slab_gap_eV": 4.344, "highest_filled_state_shares": {"O": 0.96, "Si": 0.02, "Hf": 0.02, "Lu": 0.01, "Sr": 0.0}, "lowest_empty_state_shares": {"O": 0.39, "Si": 0.0, "Hf": 0.61, "Lu": 0.0, "Sr": 0.0}, "threshold_shift_V": 0.696, "largest_force_left_eV_per_angstrom": 0.11, "dopants": {"Lu": {"effective_coordination_number": 4.85, "oxygen_bond_angstrom": 2.174, "share_of_its_oxygens_on_Si": 0.42, "share_of_its_oxygens_on_Hf": 0.63}, "Sr": {"effective_coordination_number": 5.73, "oxygen_bond_angstrom": 2.576, "share_of_its_oxygens_on_Si": 0.4, "share_of_its_oxygens_on_Hf": 0.7}}, "Si_O_Si_bridges": 42, "oxygens_on_one_Si": 12, "O_O_bonds": 0}, "structure_from_the_learned_potentials": {"cell_angstrom": [10.5, 10.5, 29.0], "elements": "O Si O Si O O O O O O Si O Si O O O O Si O Si O O O Si O O Si O O O O Si Si Si O O Si O Si O O O O O O O Si Si Si O Si O Si Si O Si O O O O Si O Si Si O O O O O O Si O O Hf O O Hf Hf Hf Hf O Hf O O Hf O Hf Hf Hf Hf O Hf O O O Hf O O Hf Hf O O O O O O O O O O O Hf Hf O O O O O Hf O Hf Hf O Hf Hf O O O Hf O O O O O O O Hf O O O O O O O O O O O Lu O O Sr Sr Sr O O Lu O Lu Sr Lu O", "tags": "011100111010010010100100011001100000111000110001110100000111101111111011211212222112122221111221122112222122121211212221211211122221121111121211111111111111111111", "positions_angstrom": [[3.092, 1.121, 7.575], [0.827, 9.25, 10.312], [5.352, 5.557, 9.826], [6.563, 10.293, 10.651], [2.183, 6.984, 5.783], [3.866, 6.94, 7.824], [1.637, 2.205, 9.568], [10.15, 8.344, 9.643], [3.767, 2.878, 10.982], [9.058, 6.115, 8.493], [5.21, 2.246, 11.294], [5.565, 9.463, 7.416], [1.804, 0.98, 8.54], [0.143, 5.923, 10.559], [3.583, 2.873, 5.76], [0.832, 9.074, 6.422], [8.056, 10.37, 18.011], [8.568, 6.41, 6.982], [1.81, 10.075, 9.333], [7.041, 9.083, 7.978], [3.903, 4.361, 8.057], [1.848, 8.326, 11.119], [1.005, 6.893, 8.095], [4.42, 4.039, 6.543], [9.868, 6.897, 6.093], [6.335, 9.432, 12.042], [0.385, 0.877, 12.362], [9.535, 0.22, 5.414], [8.294, 2.97, 8.043], [1.908, 1.411, 12.099], [5.254, 0.776, 10.536], [8.001, 0.454, 5.946], [0.483, 0.132, 6.148], [3.167, 1.306, 5.969], [6.786, 10.088, 5.209], [8.024, 4.979, 6.36], [2.829, 7.105, 11.399], [5.343, 4.801, 12.555], [8.547, 4.926, 13.221], [7.524, 7.674, 7.224], [7.779, 2.079, 5.768], [0.487, 0.898, 7.595], [6.865, 9.124, 9.57], [6.647, 6.791, 11.566], [7.997, 10.326, 7.476], [5.934, 3.531, 6.75], [3.774, 6.914, 6.18], [6.22, 5.17, 11.232], [2.206, 2.597, 11.036], [5.791, 7.881, 13.968], [7.532, 3.424, 6.692], [4.218, 7.686, 11.934], [3.947, 5.738, 8.931], [5.308, 9.598, 5.819], [4.627, 8.132, 5.468], [0.841, 7.464, 6.571], [4.285, 0.281, 5.402], [6.29, 3.289, 10.612], [7.77, 0.844, 10.77], [0.028, 10.21, 11.301], [1.64, 10.047, 14.87], [4.343, 5.45, 5.715], [10.339, 6.782, 9.232], [5.797, 7.887, 12.349], [7.912, 4.672, 11.673], [2.015, 6.212, 12.52], [1.426, 3.896, 11.49], [2.893, 6.129, 10.096], [0.198, 1.616, 16.755], [1.712, 0.873, 5.337], [0.793, 5.287, 11.912], [9.785, 2.021, 12.149], [3.684, 3.152, 21.785], [6.567, 8.898, 17.828], [8.182, 3.646, 14.19], [8.884, 8.399, 23.739], [1.188, 5.099, 18.218], [10.181, 3.147, 23.367], [2.27, 8.4, 22.266], [4.933, 3.148, 23.369], [6.405, 10.148, 21.977], [9.339, 10.174, 16.441], [8.003, 8.768, 15.947], [8.934, 6.647, 21.782], [8.987, 10.371, 19.752], [8.884, 1.401, 23.739], [10.181, 6.647, 23.367], [10.182, 10.147, 23.368], [7.518, 1.398, 22.264], [6.915, 7.002, 15.452], [2.529, 8.511, 20.057], [3.586, 3.051, 19.645], [0.523, 4.318, 16.434], [8.933, 10.147, 21.782], [3.635, 8.401, 23.743], [5.201, 3.799, 14.334], [2.675, 10.268, 18.058], [3.635, 4.904, 23.743], [2.269, 4.901, 22.268], [5.944, 2.088, 17.704], [4.997, 3.8, 18.514], [0.825, 4.898, 23.79], [3.635, 1.401, 23.742], [8.885, 4.9, 23.74], [1.156, 6.65, 21.978], [3.316, 4.105, 14.702], [8.935, 3.148, 21.781], [6.078, 8.397, 23.787], [10.134, 1.661, 19.644], [6.406, 3.147, 21.978], [10.172, 5.049, 13.025], [4.932, 10.147, 23.368], [1.186, 1.135, 18.453], [0.012, 9.88, 18.488], [6.077, 1.398, 23.79], [5.372, 7.965, 16.529], [1.156, 3.148, 21.98], [1.156, 10.15, 21.979], [7.519, 4.898, 22.264], [7.642, 1.382, 20.18], [2.268, 1.399, 22.268], [8.721, 6.53, 19.381], [5.394, 2.383, 15.826], [7.518, 8.398, 22.264], [3.883, 10.092, 19.671], [9.942, 4.535, 19.086], [2.485, 0.885, 15.295], [3.684, 10.149, 21.784], [4.932, 6.647, 23.368], [6.405, 6.648, 21.977], [3.684, 6.651, 21.783], [7.63, 4.916, 20.147], [0.074, 6.879, 18.627], [0.827, 8.398, 23.791], [4.844, 1.412, 19.382], [2.398, 1.352, 20.166], [8.644, 3.159, 19.678], [5.294, 8.721, 19.368], [5.64, 0.115, 17.263], [0.827, 1.397, 23.791], [2.46, 4.802, 19.956], [6.077, 4.897, 23.789], [8.116, 8.438, 19.996], [2.261, 2.957, 18.014], [2.519, 6.484, 17.522], [5.769, 5.357, 15.422], [8.507, 1.136, 15.473], [0.449, 0.125, 13.83], [9.149, 3.078, 16.102], [7.548, 6.874, 17.812], [8.127, 6.24, 14.052], [4.737, 10.292, 15.064], [7.814, 1.277, 13.273], [3.485, 6.688, 15.068], [5.484, 2.071, 12.906], [0.702, 9.339, 16.038], [1.553, 8.357, 18.101], [7.83, 2.904, 17.79], [2.071, 2.883, 15.848], [4.41, 6.42, 19.332], [8.337, 2.769, 10.125], [2.743, 8.958, 14.47]]}, "structure_after_r2SCAN": {"cell_angstrom": [10.5, 10.5, 29.0], "elements": "O Si O Si O O O O O O Si O Si O O O O Si O Si O O O Si O O Si O O O O Si Si Si O O Si O Si O O O O O O O Si Si Si O Si O Si Si O Si O O O O Si O Si Si O O O O O O Si O O Hf O O Hf Hf Hf Hf O Hf O O Hf O Hf Hf Hf Hf O Hf O O O Hf O O Hf Hf O O O O O O O O O O O Hf Hf O O O O O Hf O Hf Hf O Hf Hf O O O Hf O O O O O O O Hf O O O O O O O O O O O Lu O O Sr Sr Sr O O Lu O Lu Sr Lu O", "tags": "011100111010010010100100011001100000111000110001110100000111101111111011211212222112122221111221122112222122121211212221211211122221121111121211111111111111111111", "positions_angstrom": [[3.092, 1.121, 7.575], [0.748, 9.307, 10.192], [5.349, 5.57, 9.799], [6.418, 10.3, 10.586], [2.183, 6.984, 5.783], [3.866, 6.94, 7.824], [1.566, 2.227, 9.525], [10.08, 8.429, 9.477], [3.65, 2.945, 10.92], [9.058, 6.115, 8.493], [5.068, 2.251, 11.232], [5.565, 9.463, 7.416], [1.804, 0.98, 8.54], [0.06, 6.057, 10.566], [3.583, 2.873, 5.76], [0.832, 9.074, 6.422], [7.454, 10.651, 17.729], [8.568, 6.41, 6.982], [1.865, 10.064, 9.305], [7.041, 9.083, 7.978], [3.903, 4.361, 8.057], [1.638, 8.331, 11.088], [1.005, 6.893, 8.095], [4.42, 4.039, 6.543], [9.868, 6.897, 6.093], [6.167, 9.505, 12.018], [0.182, 0.994, 12.159], [9.535, 0.22, 5.414], [8.294, 2.97, 8.043], [1.725, 1.528, 12.067], [5.104, 0.783, 10.462], [8.001, 0.454, 5.946], [0.483, 0.132, 6.148], [3.167, 1.306, 5.969], [6.786, 10.088, 5.209], [8.024, 4.979, 6.36], [2.689, 7.158, 11.334], [5.199, 4.824, 12.513], [8.386, 5.033, 13.146], [7.524, 7.674, 7.224], [7.779, 2.079, 5.768], [0.487, 0.898, 7.595], [6.788, 9.099, 9.562], [6.465, 6.889, 11.602], [7.997, 10.326, 7.476], [5.934, 3.531, 6.75], [3.774, 6.914, 6.18], [6.119, 5.269, 11.25], [2.088, 2.682, 10.983], [5.496, 7.938, 13.954], [7.532, 3.424, 6.692], [4.039, 7.821, 11.856], [3.947, 5.738, 8.931], [5.308, 9.598, 5.819], [4.627, 8.132, 5.468], [0.841, 7.464, 6.571], [4.285, 0.281, 5.402], [6.218, 3.247, 10.646], [7.638, 0.827, 10.667], [-0.082, 10.374, 11.035], [1.23, 10.124, 14.673], [4.343, 5.45, 5.715], [10.308, 6.843, 9.196], [5.593, 7.987, 12.344], [7.783, 4.84, 11.59], [1.915, 6.26, 12.487], [1.291, 3.983, 11.408], [2.866, 6.145, 10.076], [-0.25, 1.726, 16.442], [1.712, 0.873, 5.337], [0.67, 5.362, 11.888], [9.612, 2.16, 11.915], [3.124, 3.33, 21.454], [6.115, 8.966, 17.731], [7.991, 3.68, 13.971], [8.324, 8.577, 23.409], [0.714, 5.255, 17.908], [9.621, 3.326, 23.037], [1.71, 8.578, 21.936], [4.373, 3.326, 23.039], [5.845, 10.326, 21.647], [8.859, 10.281, 16.233], [7.549, 8.853, 15.854], [8.373, 6.825, 21.451], [8.451, 10.583, 19.434], [8.324, 1.579, 23.409], [9.621, 6.825, 23.037], [9.622, 10.325, 23.038], [6.958, 1.576, 21.933], [6.598, 6.979, 15.43], [2.001, 8.694, 19.738], [3.071, 3.178, 19.341], [0.067, 4.449, 16.154], [8.373, 10.325, 21.452], [3.075, 8.579, 23.412], [4.887, 3.784, 14.244], [2.157, 10.412, 17.755], [3.075, 5.083, 23.413], [1.709, 5.079, 21.937], [5.534, 2.081, 17.628], [4.559, 3.832, 18.25], [0.265, 5.076, 23.459], [3.075, 1.579, 23.412], [8.325, 5.078, 23.41], [0.596, 6.828, 21.648], [3.003, 4.153, 14.521], [8.375, 3.326, 21.451], [5.518, 8.575, 23.457], [9.606, 1.825, 19.316], [5.846, 3.326, 21.648], [10.02, 5.138, 12.978], [4.372, 10.325, 23.038], [0.698, 1.273, 18.159], [-0.543, 10.02, 18.193], [5.517, 1.576, 23.46], [4.969, 7.895, 16.502], [0.596, 3.326, 21.65], [0.596, 10.328, 21.649], [6.959, 5.076, 21.934], [7.078, 1.593, 19.843], [1.708, 1.578, 21.938], [8.297, 6.65, 19.133], [5.042, 2.33, 15.725], [6.958, 8.577, 21.934], [3.443, 10.202, 19.313], [9.457, 4.716, 18.798], [2.058, 0.975, 15.084], [3.124, 10.327, 21.454], [4.372, 6.825, 23.037], [5.845, 6.826, 21.647], [3.124, 6.829, 21.453], [7.113, 5.086, 19.841], [-0.383, 7.025, 18.339], [0.267, 8.576, 23.461], [4.341, 1.551, 19.302], [1.85, 1.524, 19.851], [8.153, 3.353, 19.378], [4.822, 8.751, 19.263], [4.934, 0.075, 17.316], [0.267, 1.576, 23.461], [1.953, 4.951, 19.631], [5.517, 5.075, 23.459], [7.573, 8.617, 19.584], [1.785, 3.078, 17.699], [2.047, 6.624, 17.217], [5.489, 5.32, 15.328], [8.01, 1.233, 15.299], [0.07, 0.202, 13.59], [8.718, 3.187, 15.925], [7.172, 6.873, 17.545], [7.919, 6.269, 14.071], [4.35, 10.422, 14.91], [7.612, 1.341, 13.081], [3.181, 6.77, 14.902], [5.238, 2.049, 12.859], [0.23, 9.438, 15.794], [1.06, 8.498, 17.783], [7.343, 3.073, 17.545], [1.597, 2.987, 15.539], [3.945, 6.511, 18.992], [8.246, 2.781, 10.105], [2.354, 9.039, 14.321]]}, "run_times": ["melt and quench of 2 cells with the learned potential PET-MAD, 64 runs (162 atoms): 1,963 to 6,374 s each on 4 vCPUs (AMD EPYC, Intel Xeon).", "r²SCAN relaxation, 128 runs (162 atoms): 132 to 959 s each on 16 vCPUs (AMD EPYC, Intel Xeon).", "HSE06 single point, 4 runs (162 atoms): 443 to 1,154 s each on 16 vCPUs (AMD EPYC, Intel Xeon)."]}